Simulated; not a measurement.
{"formula": "FeAs2", "space_group": "Pnnm", "property": "refractive index and optical absorption", "method": {"name": "r²SCAN by independent particles, moved to HSE06's gap, without excitons, local fields, phonons or spin–orbit coupling", "program": "dft", "known_error": "In our test on pyrite, in which so large a shift was set by d levels, this method put the edge of absorption over 1 eV too high."}, "notes": ["The onsets share the error of HSE06's gap. In our tests on eight compounds of Cr, Fe, Co or Ni without moments, HSE06's gap was always wider than the measured one, by 0.5 to 2.3 eV, about as much as it lay above plain r²SCAN's.", "Coordinates of k are in the reciprocal axes of the conventional cell."], "caution": "Some of these results are doubtful; see the notes after them.", "structure": {"cell": {"a": 5.25, "b": 5.966, "c": 2.873}, "sites": [["Fe", "2a", 0, 0, 0], ["As", "4g", 0.1787, 0.363, 0]], "relaxed_in": "r²SCAN", "starting_structure": "a measured one from the Crystallography Open Database"}, "values": {"refractive_index_at_long_wavelengths": 4.05, "electronic_permittivity": 16.4, "refractive_index_at_589_nm": 4.94, "refractive_index_at_589_nm_by_polarisation": {"along a": 4.83, "along b": 5.48, "along c": 4.55}, "birefringence_at_long_wavelengths": 0.29, "birefringence_at_589_nm": 0.931, "abbe_number": null, "onset_of_direct_absorption_at_1_per_μm_eV": 1.74, "onset_above_band_gap_eV": 0.43, "onset_of_direct_absorption_at_10_per_μm_eV": 2.07, "direct_absorption_at_589_nm_per_μm": 13, "efficiency_of_an_ideal_solar_cell_0.5_μm_thick_by_direct_absorption_percent": 19.4}, "ground_state": {"method": "r²SCAN", "program": "dft", "energy_above_hull_meV_per_atom": 0, "magnetic_order": "none"}, "notes_on_the_results": {"notes": ["The shift to HSE06's gap, of 1.06 eV, is probably set by d or f levels. It would then be false for the other transitions, and this spectrum far from the real one.", "Every transition is moved up by 1.06 eV, which makes the least direct gap 1.74 eV, as in HSE06. The band gap in HSE06 is 1.31 eV, and without phonons nothing is absorbed between the two.", "The transition across r²SCAN's least direct gap, at a point near k = (0, 0.2, 0.27), is weak: its Kane energy 2|p|²/m is 0.06 eV, as a mean over polarisations (0.00 along a, 0.19 along b and 0.00 along c). The first transition at that point whose mean Kane energy is 1 eV or more lies 1.73 eV higher.", "Some polarisation reaches 1 per μm at 1.74 eV, and at 2.03 eV all of them do, a spread of 0.29 eV. By axis, it is first reached at 2.03 eV along a, 1.74 eV along b and 1.78 eV along c.", "Up to 9 eV, the mean ε₂, smoothed, has a peak of 35 at 4.4 eV.", "Light of 589 nm lies above the direct gap, so the index there is the real part of a complex one, which we haven't tested and which can change fast with the wavelength. The mean index doesn't rise from 656 nm to 486, where it is 4.73 and 4.66, so it has no Abbe number.", "Sunlight (AM1.5G) offers 35.7 mA/cm² above the band gap of 1.31 eV, of which a film 500 nm thick on a mirror, with no reflection at its front, absorbs 21.1. With only the radiative loss of a perfect absorber with that gap, a film's efficiency would be 19.4%. That counts only direct absorption. With so indirect a gap a real film also absorbs with a phonon's help, as silicon does, and could be far more efficient. That is as uncertain as the absorption near the edge.", "The shift exceeds the gap that it corrects, so the strength of the absorption near the edge is uncertain.", "If this gap lies between the filled and the empty d levels of Fe, HSE06 may overstate it, since in pyrite it sets such levels over 1 eV farther apart than GW does (Zhang and Jiang, 2021, Front. Chem. 9, 747972). The onsets would then be too high, and the index too low.", "The remaining notes are on the crystal's structure and ground state.", "At its size, the gap in r²SCAN is typically 20 to 40% too narrow, by our tests, and can be under half the real one."]}, "run_times": {"this_property": ["HSE06 single point with band energies (6 atoms, 250 k-points, bands at 5 k-points): 81 s on 16 vCPUs (AMD EPYC).", "r²SCAN single point with independent-particle optics, 2 runs (6 atoms, 360 k-points): 10 s (1 k-point for the optics, 19 empty bands) and 4.2 min (30 empty bands) on 4 vCPUs (AMD EPYC).", "Together these used 39 vCPU-minutes."]}}